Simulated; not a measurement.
{"formula": "Cs2PbCl2F2", "space_group": "I4/mmm", "property": "relaxed structure and formation energy", "method": {"name": "r²SCAN+rVV10", "program": "dft"}, "notes": ["A learned potential took the relaxation's first steps, and DFT finished it. No distortion of lower symmetry was looked for, except any that an order of spins or orbitals brings, so the crystal may be unstable against one.", "The values with spin–orbit coupling rest on a further run, with no atom moved. All the others leave it out. In our tests on four compounds of Pb, formation energies lay 0.12 eV per atom below measured enthalpies on average without the coupling, and 0.03 below with it.", "The hull is built from a list of measured and predicted phases of these elements, in the same method. Most of those were relaxed by a learned potential and then loosely by DFT, which in a few left the potential's cell as it was.", "Without spin–orbit coupling, which lowers free atoms of Tl, Pb, Bi and Po, the cohesive energy is too high.", "The formation energy is relative to bcc Cs, fcc Pb, Cl₂ molecules and F₂ molecules.", "Our list of phases has no other structure of this formula, so none was compared.", "Without spin–orbit coupling, the gap in r²SCAN+rVV10 of a halide of Tl or Pb is typically about 10% too narrow.", "With spin–orbit coupling a gap in r²SCAN+rVV10 is usually too narrow, so it needn't be nearer the real one than the gap without."], "structure": {"cell": {"a": 4.868, "c": 17.085}, "sites": [["Cs", "4e", 0, 0, 0.3695], ["Pb", "2a", 0, 0, 0], ["Cl", "4e", 0, 0, 0.1689], ["F", "4c", 0, 0.5, 0]], "relaxed_in": "r²SCAN+rVV10", "before_relaxation": {"source": "a calculated one, made by putting other elements into a structure from the Materials Project or the Crystallography Open Database and relaxing it with the learned potential PET-OMat", "space_group": "I4/mmm", "cell": {"a": 4.958, "c": 17.749}, "sites": [["Cs", "4e", 0, 0, 0.3649], ["Pb", "2a", 0, 0, 0], ["Cl", "4e", 0, 0, 0.1651], ["F", "4c", 0, 0.5, 0]]}}, "values": {"formation_energy_eV_per_atom": -2.42, "energy_above_hull_meV_per_atom": 29, "cohesive_energy_eV_per_atom": 3.71, "band_gap_eV": 3.69, "gap_is_direct": true, "least_direct_gap_eV": 3.69, "density_g_per_cm3": 4.77, "volume_Å3_per_atom": 28.92, "magnetic_order": "none", "formation_energy_with_spin_orbit_eV_per_atom": -2.371, "band_gap_with_spin_orbit_eV": 2.86, "least_direct_gap_with_spin_orbit_eV": 2.86, "dimensions_of_bonding": 3, "is_polar": false, "nearest_neighbours_Å": {"Pb–F": 2.43, "Pb–Cl": 2.89, "Cs–F": 3.3}, "neighbours": {"Cs": "4 F at 3.30 Å and 5 Cl (1 at 3.43 and 4 at 3.50 Å)", "Pb": "4 F at 2.43 Å and 2 Cl at 2.89 Å [PbF₄Cl₂ octahedron]", "Cl": "1 Pb at 2.89 Å and 5 Cs (1 at 3.43 and 4 at 3.50 Å)", "F": "2 Pb at 2.43 Å (180° apart) and 4 Cs at 3.30 Å"}, "lowest_mixture_of_other_formulas": [{"formula": "CsCl", "space_group": "Pm-3m", "share_of_atoms": 0.571, "formation_energy_eV_per_atom": -2.341, "structure_is_from": "the Materials Project"}, {"formula": "PbF2", "space_group": "Pnma", "share_of_atoms": 0.429, "formation_energy_eV_per_atom": -2.591, "structure_is_from": "the Materials Project"}], "energy_above_that_mixture_meV_per_atom": 29}, "notes_on_the_results": {"notes": ["Through its 2 Cl and 4 F, Pb shares corners with 4 Pb (Pb–F–Pb 180°). That count leaves out Cs.", "No moments survive from a start with parallel spins.", "The band gap is direct, at the zone-boundary point k = (0.5, 0.5, 0). The valence bands are as high at the zone-boundary point k = (0.5, 0.5, 0.5), to within 0.01 eV. Here k is in the reciprocal axes of the conventional cell."], "on_the_method": {"known_error": "On compounds with a large volume per atom in our tests, it missed measured formation enthalpies by 0.06 eV per atom and volumes by 1.7% on average. Its competing phases and elements may have used any of our builds. Put on one zero, their energies agreed within 0.13 meV per atom in nine of ten, but about one magnetic run in fifty ended in another state."}}, "run_times": {"relaxation_and_ground_state": ["The learned potential PET-MAD, first guess at the structure, which DFT may not use (7 atoms): 11 s on 4 vCPUs (Intel Xeon).", "r²SCAN+rVV10 single point, 3 runs (7 atoms): from 6 s (32 k-points) to 12 s (243 k-points) on 4 vCPUs (Intel Xeon), summing to 30 s.", "r²SCAN+rVV10 relaxation (7 atoms, 75 k-points, 6 steps): 13 s on 4 vCPUs (Intel Xeon).", "r²SCAN+rVV10 single point with band energies, 2 runs (7 atoms, 75 k-points): 7 s (bands at 15 k-points) and 11 s (bands at 51 k-points) on 4 vCPUs (Intel Xeon).", "r²SCAN+rVV10+SOC single point with band energies (7 atoms, 32 k-points, bands at 11 k-points): 14 s on 4 vCPUs (Intel Xeon).", "r²SCAN+rVV10+SOC single point with band energies (7 atoms, 32 k-points, with a search for the band edges over many further k-points): 13 s on 16 vCPUs (Intel Xeon).", "Together these used 9.2 vCPU-minutes."]}}